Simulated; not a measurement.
{"material": "GaN with Sc on 50% of the cation sites, with the dopants in quasi-random arrangement 4, stress-free", "wanted": "its permittivity, stiffness and piezoelectric constants", "series": ["GaN with 24 Sc on cation sites, in a cell of 48 formula units, stress-free: the dopants' arrangement changes", "GaN with n Sc on cation sites, in a cell of 48 formula units, with the dopants in quasi-random arrangement 4, stress-free: the number n changes"], "method": "Plane-wave PAW DFT in our DFT code, at 0 K, in a neutral periodic cell of 48 formula units, Ga24Sc24N48, with a smooth cutoff centred at 570 eV (510 in HSE06). Structures were searched with the learned potential PET-MAD, and relaxed on the forces of r²SCAN+rVV10. The cations are in one fixed quasi-random arrangement. The cell's a and c are relaxed, and it keeps its hexagonal shape. Values in r²SCAN, PBEsol, LDA and HSE06 are each relaxed again in that functional, on its own lattice. Gaps are between the last filled and the first empty level on four k-points that include Γ, after a search for lower electronic states. Optical permittivities and Born charges are by perturbation theory, on k-points that our DFT code refines. The ions' harmonic response, the stiffness and the Berry phases are by finite differences on a shifted 2×2×2 k-mesh, and in HSE06 on those four points.", "definitions": "Permittivities are relative and at fixed strain, stiffnesses are at fixed field, and piezoelectric constants are the proper ones. All are those of one domain, with no part from moving walls, hopping defects or a change of phase. Axis 3 is c, from a cation to the anion that it bonds along c, and the tensors are averaged about it. d33f = e33/C33 and e31f = e31 − e33·C13/C33 are a clamped film's, kt² = e33²/(e33² + ε₀·ε33·C33), and the sound speed is the longitudinal one at open circuit. The effective polar frequency is that at which one vibration with all the Born charges' strength would give the ions' part of the permittivity. The shifts are means along axis 3, for a field or a strain along it, and linearity is tested only there. Coordinations are Hoppe's effective ones.", "known_errors": ["Mean errors of r²SCAN+rVV10 against measurements at room temperature, with marks that were set beforehand: undoped wurtzites' stiffness, 5% on 15 values (mark 10%); undoped wurtzites' piezoelectric constants, 17% on 6 values (mark 20%); undoped wurtzites' static permittivity, 8% on 5 values (mark 15%); d33 in wurtzite alloys other than AlScN, 57% on 4 values (mark 30%), which misses; their gain in d33, 37% on 6 changes with doping (mark 50%); wurtzites' optical permittivity, 12% on 11 values (mark 10%) and 37% on 5 changes with doping (mark 50%), which misses.", "For GaN alone, the sizes were off by these amounts: static permittivity +0 to +1% (2 values); stiffness −2 to +5% (5 values); optical permittivity +1% (1 value).", "Most alloys' measured values are films' or resonators', and laboratories differ by up to about half, so that error may not all be the method's. Strained films, GaN's piezoelectric constants and hosts other than AlN, GaN and ZnO weren't checked against measurements.", "Against denser k-meshes, in three alloys, the semilocal permittivities, stiffnesses and e33 moved by 0.2% at most, and the shears' e by under 2%.", "In 8 polar cells VASP, along our DFT code's patterns of shifts, differed on average by 12.6% in the ions' part of ε33, 1.2% in e33 and 0.3% in C33.", "In 12 nitride alloys, the standard deviation between two or three quasi-random arrangements was 0 to 8% in e33, 1 to 12% in d33f and 0 to 5% in ε33."], "phases": {"wurtzite": {"static_permittivity_33": {"r²SCAN+rVV10": 16.53, "r²SCAN": 16.12, "PBEsol": 17.69, "LDA": 18.1, "HSE06": 15.41}, "static_permittivity_11": {"r²SCAN+rVV10": 11.14, "r²SCAN": 11.18, "PBEsol": 11.78, "LDA": 11.58, "HSE06": 10.69}, "optical_permittivity_33": {"r²SCAN+rVV10": 6.15, "r²SCAN": 6.12, "PBEsol": 6.75, "LDA": 6.72, "HSE06": 5.68}, "optical_permittivity_11": {"r²SCAN+rVV10": 5.91, "r²SCAN": 5.88, "PBEsol": 6.42, "LDA": 6.41, "HSE06": 5.46}, "e33_C_per_m2": {"r²SCAN+rVV10": 3.03, "r²SCAN": 2.78, "PBEsol": 3.11, "LDA": 3.45, "HSE06": 2.75}, "e31_C_per_m2": {"r²SCAN+rVV10": -0.65, "r²SCAN": -0.6, "PBEsol": -0.65, "LDA": -0.72, "HSE06": -0.6}, "e15_C_per_m2": {"r²SCAN+rVV10": -0.18, "r²SCAN": -0.17, "PBEsol": -0.18, "LDA": -0.19, "HSE06": -0.17}, "d33_pm_per_V": {"r²SCAN+rVV10": 55.3, "r²SCAN": 45.0, "PBEsol": 66.9, "LDA": 78.8, "HSE06": 43.0}, "d31_pm_per_V": {"r²SCAN+rVV10": -18.6, "r²SCAN": -15.3, "PBEsol": -22.3, "LDA": -26.1, "HSE06": -14.6}, "d15_pm_per_V": {"r²SCAN+rVV10": -2.1, "r²SCAN": -2.0, "PBEsol": -2.2, "LDA": -2.2, "HSE06": -1.9}, "d33f_pm_per_V": {"r²SCAN+rVV10": 21.29, "r²SCAN": 18.82, "PBEsol": 23.86, "LDA": 25.94, "HSE06": 18.27}, "e31f_C_per_m2": {"r²SCAN+rVV10": -3.41, "r²SCAN": -2.98, "PBEsol": -3.64, "LDA": -4.22, "HSE06": -2.93}, "thickness_coupling_kt2_percent": {"r²SCAN+rVV10": 30.6, "r²SCAN": 26.8, "PBEsol": 32.1, "LDA": 35.8, "HSE06": 26.9}, "C33_GPa": {"r²SCAN+rVV10": 142, "r²SCAN": 148, "PBEsol": 130, "LDA": 133, "HSE06": 151}, "C11_GPa": {"r²SCAN+rVV10": 266, "r²SCAN": 264, "PBEsol": 255, "LDA": 271, "HSE06": 271}, "C12_GPa": {"r²SCAN+rVV10": 154, "r²SCAN": 147, "PBEsol": 149, "LDA": 163, "HSE06": 148}, "C13_GPa": {"r²SCAN+rVV10": 130, "r²SCAN": 126, "PBEsol": 125, "LDA": 135, "HSE06": 128}, "C44_GPa": {"r²SCAN+rVV10": 86, "r²SCAN": 85, "PBEsol": 81, "LDA": 88, "HSE06": 87}, "sound_speed_along_c_km_per_s": {"r²SCAN+rVV10": 6.6, "r²SCAN": 6.58, "PBEsol": 6.38, "LDA": 6.53, "HSE06": 6.64}, "gap_eV": {"r²SCAN+rVV10": 3.04, "r²SCAN": 3.09, "PBEsol": 2.59, "LDA": 2.7, "HSE06": 3.85}, "lattice_constants_A": {"r²SCAN+rVV10": [3.389, 5.064], "r²SCAN": [3.389, 5.107], "PBEsol": [3.389, 5.049], "LDA": [3.368, 4.957], "HSE06": [3.385, 5.112]}, "what_explains_them_in_r²SCAN+rVV10": {"c_over_a": 1.494, "mean_u": 0.4031, "least_and_most_buckling_of_a_column_A": [0.38, 0.59], "volume_per_cation_site_A3": 25.19, "density_g_per_cm3": 4.703, "by_element": {"Ga": {"coordination": 4.0, "bond_A": 1.966, "bader_charge_e": 1.63, "born_charge_11_33_e": [2.75, 2.84], "shift_against_N_pm_per_MV_per_cm": 0.33, "shift_against_N_pm_per_percent_of_strain": 1.02}, "Sc": {"coordination": 4.0, "bond_A": 2.088, "bader_charge_e": 1.89, "born_charge_11_33_e": [3.08, 3.38], "shift_against_N_pm_per_MV_per_cm": 0.57, "shift_against_N_pm_per_percent_of_strain": 2.67}, "N": {"coordination": 3.9, "bond_A": 2.018, "bader_charge_e": -1.76, "born_charge_11_33_e": [-2.92, -3.11]}}, "largest_shear_stress_that_the_held_shape_leaves_GPa": 0.3, "effective_polar_frequency_11_33_per_cm": [537, 407], "ions'_part_of_the_permittivity_33": {"linear": 10.37, "between fields of ±1 MV/cm": 10.38}, "with_the_ions_clamped": {"e33_C_per_m2": -0.75, "C33_GPa": 315}, "ions'_part_of_e33_C_per_m2": {"linear": 3.77, "between strains of ±0.5%": 3.77}}}}, "changes": {"from": "GaN with Sc on 50% of the cation sites, stress-free", "the wurtzite phase's static permittivity along c": {"r²SCAN+rVV10": 0.93, "r²SCAN": 0.79, "PBEsol": 1.22, "LDA": 1.5, "HSE06": 0.72, "methods_agree_on_the_sign": "yes"}, "the wurtzite phase's e33, in C/m²": {"r²SCAN+rVV10": 0.28, "r²SCAN": 0.25, "PBEsol": 0.36, "LDA": 0.38, "HSE06": 0.25, "methods_agree_on_the_sign": "yes"}, "the wurtzite phase's d33 with its plane clamped, in pm/V": {"r²SCAN+rVV10": 2.89, "r²SCAN": 2.72, "PBEsol": 4.22, "LDA": 3.68, "HSE06": 2.7, "methods_agree_on_the_sign": "yes"}, "the wurtzite phase's thickness coupling kt², in %": {"r²SCAN+rVV10": 3.8, "r²SCAN": 3.7, "PBEsol": 5.1, "LDA": 4.0, "HSE06": 3.9, "methods_agree_on_the_sign": "yes"}, "the wurtzite phase's C33, in GPa": {"r²SCAN+rVV10": -8, "r²SCAN": -9, "PBEsol": -10, "LDA": -5, "HSE06": -10, "methods_agree_on_the_sign": "yes"}}, "r²SCAN+rVV10_structure_of_the_wurtzite_phase": {"cell_A": [[10.168, 0.0, 0.0], [0.0, 11.741, 0.0], [0.0, 0.0, 10.128]], "fractional_positions": {"Ga": "0.0006 0.9976 0.0029; 0.9975 0.1642 0.2569; 0.1673 0.4239 0.2634; 0.9935 0.9996 0.5047; 0.0043 0.1598 0.7508; 0.1624 0.7557 0.0100; 0.0014 0.6693 0.2536; 0.1652 0.9222 0.2532; 0.9977 0.6764 0.7526; 0.1524 0.9136 0.7547; 0.4962 0.2480 0.5132; 0.3249 0.1598 0.7608; 0.4987 0.7490 0.0025; 0.3302 0.6646 0.2575; 0.3363 0.5037 0.5103; 0.5070 0.7477 0.5048; 0.5111 0.9097 0.7618; 0.6703 0.9944 0.0077; 0.8346 0.2496 0.5118; 0.8402 0.4229 0.7598; 0.8386 0.7557 0.0012; 0.8327 0.7551 0.5065; 0.6752 0.6753 0.7574; 0.8340 0.9148 0.7587", "Sc": "0.1584 0.2512 0.0067; 0.1664 0.2443 0.4854; 0.1631 0.4126 0.7371; 0.0050 0.5095 0.9968; 0.9958 0.5049 0.4969; 0.1611 0.7567 0.4841; 0.3278 0.9905 0.9807; 0.5009 0.2479 0.9856; 0.3347 0.1626 0.2406; 0.4941 0.4169 0.2560; 0.3340 0.9980 0.5124; 0.5000 0.4184 0.7390; 0.3292 0.5087 0.9931; 0.4915 0.9079 0.2395; 0.3300 0.6803 0.7411; 0.8357 0.2398 0.9840; 0.6695 0.1675 0.2546; 0.8395 0.4101 0.2401; 0.6660 0.9895 0.4931; 0.6681 0.1581 0.7355; 0.6673 0.5052 0.9907; 0.6701 0.6686 0.2443; 0.8456 0.9154 0.2423; 0.6742 0.5030 0.5036", "N": "0.0137 0.0079 0.1937; 0.1584 0.2584 0.2215; 0.9837 0.1594 0.4495; 0.1754 0.4232 0.4641; 0.9934 0.9986 0.6974; 0.1669 0.2336 0.6950; 0.0046 0.1518 0.9409; 0.1653 0.4168 0.9406; 0.0107 0.5072 0.2085; 0.1664 0.7533 0.2097; 0.9865 0.6737 0.4448; 0.1576 0.9310 0.4457; 0.9933 0.5118 0.7060; 0.1519 0.7592 0.6880; 0.0012 0.6815 0.9451; 0.1486 0.9095 0.9454; 0.3229 0.9924 0.1891; 0.5027 0.2511 0.1921; 0.3466 0.1651 0.4469; 0.4970 0.4138 0.4728; 0.3330 0.9909 0.7252; 0.4862 0.2404 0.7121; 0.3256 0.1645 0.9579; 0.4977 0.4214 0.9450; 0.3220 0.5051 0.2025; 0.4882 0.7363 0.1932; 0.3438 0.6635 0.4555; 0.4923 0.9042 0.4455; 0.3305 0.5076 0.7057; 0.5145 0.7525 0.6985; 0.3276 0.6849 0.9459; 0.5135 0.9098 0.9568; 0.6672 0.9959 0.2070; 0.8428 0.2389 0.1896; 0.6653 0.1712 0.4723; 0.8346 0.4049 0.4468; 0.6695 0.9846 0.6984; 0.8458 0.2576 0.7096; 0.6659 0.1494 0.9431; 0.8384 0.4165 0.9572; 0.6661 0.4975 0.2026; 0.8471 0.7454 0.1905; 0.6714 0.6755 0.4502; 0.8422 0.9120 0.4462; 0.6798 0.5087 0.7135; 0.8354 0.7548 0.7004; 0.6707 0.6811 0.9521; 0.8348 0.9182 0.9551"}}, "run_times": ["one phase's search with PET-MAD, and its r²SCAN+rVV10 relaxations in our DFT code, 2 runs (96 atoms): 187 to 217 s each on 8 vCPUs (AMD EPYC).", "r²SCAN+rVV10 relaxations and responses to fields and strains, for 1 phase, in our DFT code (96 atoms): 121 s on one H200.", "the phases relaxed again in r²SCAN, in our DFT code, with steps from PET-MAD (96 atoms): 122 s on 8 vCPUs (AMD EPYC).", "r²SCAN relaxations and responses to fields and strains, for 1 phase, in our DFT code (96 atoms): 94 s on one H200.", "the phases relaxed again in PBEsol, in our DFT code, with steps from PET-MAD (96 atoms): 56 s on 8 vCPUs (AMD EPYC).", "PBEsol relaxations and responses to fields and strains, for 1 phase, in our DFT code (96 atoms): 66 s on one H200.", "the phases relaxed again in LDA, in our DFT code, with steps from PET-MAD (96 atoms): 61 s on 8 vCPUs (AMD EPYC).", "LDA relaxations and responses to fields and strains, for 1 phase, in our DFT code (96 atoms): 55 s on one H200.", "HSE06 relaxations and responses to fields and strains, for 1 phase, in our DFT code (96 atoms): 203 s on one H200."]}